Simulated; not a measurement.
{"material": "amorphous Zr₀.₉Ga₀.₁O₁.₉₅ on GaP", "family": "amorphous insulators on silicon, germanium and other cubic channels", "design": {"channel": "GaP", "host": "Zr", "guest": "Ga", "share": 0.1, "nitrogen": 0}, "what": "one periodic stack of amorphous Zr₀.₉Ga₀.₁O₁.₉₅ and GaP(001), with two interfaces", "formula": "Ga52Zr36O90P40", "method": "A stack is periodic, with two abrupt interfaces on GaP(001), and has no native oxide, interlayer, hydrogen or fixed charge. Both of the channel's faces end in Ga. The insulator has just enough extra anions to take the electrons of the faces' cut bonds. The insulator was melted and quenched between the faces by the learned potential PET-MAD, with every mass set to 25 u, under restraints that keep the channel whole, its back bonds free of anions, the anions apart and the film unpolarised. Then r²SCAN relaxed it for up to about eight steps at one k-point, with the channel's inner planes held, and lined up the two sides by the potentials at their atoms. The insulator's edges are medians over 6 cells of the glass alone, which PET-MAD quenched and r²SCAN relaxed. They are from PBE0 with 1/ε∞ of exact exchange, in one snapshot of PET-MAD's zero-point and 300 K vibrations. The channel's edges are HSE06's at r²SCAN's lattice, with the valence edge raised as spin–orbit coupling raises r²SCAN's. The code is our DFT code, but for the channel's lattice and spin–orbit shift and the glass's ε∞, which are VASP's.", "check_against_measurements": {"summary": "This method failed its check, against internal photoemission from one group on 12 channels and photoemission from seven groups on silicon. Between channels, a change in the insulator's conduction edge over the channel's valence edge was 0.68 eV off (root mean square), where 0.5 was allowed and predicting no change gives 0.70. A change of insulator was 0.69 eV off for electrons, against 0.64, and 0.87 for holes, against 0.92. Without silica, both were about twice as far off as predicting no change. Against internal photoemission, the conduction edges of insulators other than silica lay 0.5 eV too low on silicon, on average, and 0.5 eV too high on germanium. Barriers for holes were 0.7 eV too high on average, and Al₂O₃'s and HfO₂'s on silicon 0.9 to 2.3 eV too high. Nine of the alloy channels weren't compared, SiGe among them. The channel's gap, which the barrier for electrons subtracts, is unchecked, as are the density, the permittivity and the bonds.", "properties": {}}, "caveats": ["The potential feels no long-range field, and it sets where the ions near the interface end up, and so the interface's dipole. Melting eight pairs again in r²SCAN moved their mean barriers by up to 0.7 eV, and the standard errors leave that out.", "A stack has a gap if r²SCAN gives it over 0.3 eV at its one k-point. The others are averaged in, and the mean is unsound if they are the majority.", "By our own rule, a cell is partly crystallised if its cations' strongest Bragg peak is over half a perfect crystal's. Glassy ones have 0.15 to 0.4 of it, and some lie between.", "The hybrid's gaps of these glasses can miss those of real films by about 2 eV either way. Silica's is 9.9 eV against a measured 8.9 (Afanas'ev and Stesmans, 2000)."], "this_stack": {"electron_barrier_ev": 1.026, "hole_barrier_ev": 2.383, "r2scan_gap_at_one_k_point_ev": 2.122}, "mean_of_all_stacks": {"electron_barrier_ev": 0.969, "hole_barrier_ev": 2.44, "percent_with_a_gap": 100.0}, "partly_crystallised": false, "strongest_bragg_peak_of_the_cations": 0.188, "mean_atom_of_the_channel_faces": {"bonds_to_insulator_anions": 2.062, "bonds_to_insulator_cations": 0.062, "bonds_along_the_face": 0.0, "share_with_under_four_bonds": 0.0}, "largest_force_left_ev_angstrom": 0.062, "quench_ps": 13.8, "structure_from_learned_potential": {"lattice_angstrom": [[10.9, 0.0, 0.0], [0.0, 10.9, 0.0], [0.0, 0.0, 31.53]], "sites_fractional": [["Ga", 0.0042, 0.0447, 0.4349], ["Ga", 0.2548, 0.223, 0.4313], ["Ga", 0.0352, 0.5136, 0.436], ["Ga", 0.2406, 0.744, 0.4415], ["Ga", 0.5204, 0.0027, 0.4244], ["Ga", 0.722, 0.238, 0.4369], ["Ga", 0.5112, 0.542, 0.4354], ["Ga", 0.7643, 0.7258, 0.4318], ["P", 0.1412, 0.3729, 0.392], ["P", 0.3787, 0.1148, 0.3848], ["P", 0.1172, 0.8826, 0.3928], ["P", 0.375, 0.6432, 0.3897], ["P", 0.6212, 0.3876, 0.3949], ["P", 0.8676, 0.1423, 0.3901], ["P", 0.6465, 0.8697, 0.3886], ["P", 0.8906, 0.6119, 0.3882], ["Ga", 0.005, 0.2579, 0.3471], ["Ga", 0.2429, 0.9928, 0.3454], ["Ga", 0.0022, 0.7552, 0.3469], ["Ga", 0.2568, 0.5055, 0.3474], ["Ga", 0.5022, 0.2563, 0.347], ["Ga", 0.7573, 0.0053, 0.3455], ["Ga", 0.505, 0.7557, 0.3458], ["Ga", 0.7524, 0.4968, 0.347], ["P", 0.125, 0.125, 0.3025], ["P", 0.375, 0.375, 0.3025], ["P", 0.125, 0.625, 0.3025], ["P", 0.375, 0.875, 0.3025], ["P", 0.625, 0.125, 0.3025], ["P", 0.875, 0.375, 0.3025], ["P", 0.625, 0.625, 0.3025], ["P", 0.875, 0.875, 0.3025], ["Ga", 0.0, 0.0, 0.2593], ["Ga", 0.25, 0.25, 0.2593], ["Ga", 0.0, 0.5, 0.2593], ["Ga", 0.25, 0.75, 0.2593], ["Ga", 0.5, 0.0, 0.2593], ["Ga", 0.75, 0.25, 0.2593], ["Ga", 0.5, 0.5, 0.2593], ["Ga", 0.75, 0.75, 0.2593], ["P", 0.125, 0.375, 0.2161], ["P", 0.375, 0.125, 0.2161], ["P", 0.125, 0.875, 0.2161], ["P", 0.375, 0.625, 0.2161], ["P", 0.625, 0.375, 0.2161], ["P", 0.875, 0.125, 0.2161], ["P", 0.625, 0.875, 0.2161], ["P", 0.875, 0.625, 0.2161], ["Ga", 0.0, 0.25, 0.1729], ["Ga", 0.25, 0.0, 0.1729], ["Ga", 0.0, 0.75, 0.1729], ["Ga", 0.25, 0.5, 0.1729], ["Ga", 0.5, 0.25, 0.1729], ["Ga", 0.75, 0.0, 0.1729], ["Ga", 0.5, 0.75, 0.1729], ["Ga", 0.75, 0.5, 0.1729], ["P", 0.125, 0.125, 0.1296], ["P", 0.375, 0.375, 0.1296], ["P", 0.125, 0.625, 0.1296], ["P", 0.375, 0.875, 0.1296], ["P", 0.625, 0.125, 0.1296], ["P", 0.875, 0.375, 0.1296], ["P", 0.625, 0.625, 0.1296], ["P", 0.875, 0.875, 0.1296], ["Ga", 0.0008, 0.9941, 0.0847], ["Ga", 0.2519, 0.2514, 0.0888], ["Ga", 0.9977, 0.5033, 0.0866], ["Ga", 0.2471, 0.7498, 0.0843], ["Ga", 0.4979, 0.0022, 0.0906], ["Ga", 0.7518, 0.2497, 0.0837], ["Ga", 0.5016, 0.4989, 0.0811], ["Ga", 0.7538, 0.7433, 0.0864], ["P", 0.1261, 0.3737, 0.0477], ["P", 0.3816, 0.1308, 0.0483], ["P", 0.1188, 0.867, 0.0373], ["P", 0.3662, 0.6263, 0.0364], ["P", 0.6343, 0.3691, 0.0327], ["P", 0.8764, 0.1165, 0.0404], ["P", 0.6168, 0.8718, 0.0513], ["P", 0.8844, 0.6285, 0.0398], ["Ga", 0.0139, 0.2444, 0.0041], ["Ga", 0.2474, 0.0143, 0.008], ["Ga", 0.0181, 0.7247, 0.9846], ["Ga", 0.2265, 0.4963, 0.9975], ["Ga", 0.5294, 0.2018, 0.9979], ["Ga", 0.7405, 0.981, 0.0051], ["Ga", 0.4676, 0.7953, 0.0048], ["Ga", 0.7966, 0.4799, 0.9946], ["O", 0.1682, 0.5955, 0.4616], ["Zr", 0.2265, 0.7418, 0.7639], ["O", 0.8806, 0.7619, 0.4713], ["O", 0.0883, 0.6804, 0.806], ["Zr", 0.0125, 0.7675, 0.8686], ["O", 0.3642, 0.7325, 0.4922], ["O", 0.3748, 0.7018, 0.6525], ["O", 0.9126, 0.0139, 0.4858], ["O", 0.3352, 0.2184, 0.4838], ["O", 0.8413, 0.5652, 0.8046], ["O", 0.9528, 0.1641, 0.8238], ["Zr", 0.995, 0.9176, 0.7016], ["O", 0.3793, 0.3189, 0.7913], ["Zr", 0.6316, 0.9772, 0.6692], ["Zr", 0.2404, 0.5818, 0.6811], ["O", 0.1114, 0.8862, 0.7554], ["Zr", 0.7324, 0.5558, 0.8546], ["Zr", 0.2744, 0.8715, 0.537], ["O", 0.0016, 0.2131, 0.6545], ["O", 0.7622, 0.3476, 0.6539], ["O", 0.761, 0.2651, 0.779], ["Ga", 0.3233, 0.1709, 0.7752], ["Zr", 0.9399, 0.5883, 0.7508], ["Zr", 0.7568, 0.7097, 0.6798], ["O", 0.4237, 0.0392, 0.7957], ["O", 0.9115, 0.8985, 0.8307], ["O", 0.1484, 0.0103, 0.6725], ["O", 0.6365, 0.1178, 0.6268], ["O", 0.3479, 0.5927, 0.7391], ["O", 0.1236, 0.1446, 0.4606], ["O", 0.0322, 0.2565, 0.5447], ["O", 0.5987, 0.1295, 0.4549], ["O", 0.5352, 0.0358, 0.7173], ["O", 0.6603, 0.9314, 0.8942], ["Zr", 0.4881, 0.9836, 0.9295], ["Zr", 0.4665, 0.133, 0.5976], ["O", 0.2594, 0.3997, 0.6666], ["O", 0.4229, 0.4889, 0.4804], ["O", 0.8385, 0.9679, 0.6677], ["O", 0.7499, 0.1671, 0.7012], ["O", 0.1386, 0.8993, 0.8508], ["Zr", 0.761, 0.0801, 0.5299], ["O", 0.1156, 0.5994, 0.728], ["O", 0.2889, 0.2105, 0.6147], ["O", 0.9014, 0.7604, 0.7206], ["O", 0.179, 0.7014, 0.5462], ["Zr", 0.18, 0.2052, 0.6689], ["O", 0.4209, 0.8534, 0.8827], ["O", 0.2426, 0.3905, 0.5453], ["O", 0.574, 0.5348, 0.8196], ["Zr", 0.9927, 0.4537, 0.9196], ["O", 0.9549, 0.4579, 0.4819], ["O", 0.944, 0.7697, 0.5608], ["Zr", 0.3106, 0.9681, 0.8438], ["Zr", 0.9925, 0.8573, 0.5061], ["O", 0.8116, 0.5045, 0.5659], ["Zr", 0.4649, 0.6949, 0.848], ["O", 0.085, 0.4075, 0.8138], ["O", 0.2564, 0.183, 0.7231], ["O", 0.3329, 0.0742, 0.8955], ["O", 0.092, 0.5688, 0.9692], ["O", 0.4498, 0.8307, 0.5615], ["O", 0.17, 0.5623, 0.6191], ["Zr", 0.7882, 0.6858, 0.5814], ["O", 0.7839, 0.5553, 0.7121], ["O", 0.5759, 0.1367, 0.5432], ["O", 0.3694, 0.9245, 0.9779], ["Zr", 0.2914, 0.5568, 0.5146], ["O", 0.1635, 0.8534, 0.4801], ["O", 0.4977, 0.3316, 0.6022], ["O", 0.3033, 0.3839, 0.9635], ["Zr", 0.3161, 0.408, 0.6018], ["Zr", 0.0916, 0.7217, 0.6048], ["Ga", 0.4648, 0.115, 0.4993], ["Zr", 0.7473, 0.3607, 0.7206], ["O", 0.6607, 0.8078, 0.627], ["O", 0.4001, 0.5612, 0.5756], ["O", 0.6875, 0.9136, 0.5163], ["O", 0.5928, 0.787, 0.8109], ["O", 0.4425, 0.18, 0.9487], ["O", 0.1552, 0.1446, 0.9776], ["O", 0.0065, 0.7864, 0.9301], ["Zr", 0.8945, 0.361, 0.5286], ["O", 0.5564, 0.8053, 0.9555], ["O", 0.1217, 0.9965, 0.5379], ["O", 0.7815, 0.2681, 0.5762], ["O", 0.5961, 0.6477, 0.8908], ["O", 0.9248, 0.4017, 0.7467], ["O", 0.1106, 0.3251, 0.9097], ["Zr", 0.7213, 0.7543, 0.9321], ["O", 0.8539, 0.4159, 0.8716], ["O", 0.7955, 0.5737, 0.9437], ["O", 0.3268, 0.5724, 0.8311], ["O", 0.4429, 0.9807, 0.6381], ["Zr", 0.2911, 0.8886, 0.6622], ["O", 0.8492, 0.044, 0.5813], ["Zr", 0.554, 0.7945, 0.5058], ["O", 0.9164, 0.3621, 0.9731], ["Zr", 0.5027, 0.7019, 0.6045], ["O", 0.812, 0.7272, 0.8712], ["O", 0.3543, 0.8073, 0.8048], ["O", 0.3475, 0.0685, 0.5476], ["Zr", 0.8354, 0.159, 0.634], ["O", 0.1359, 0.7663, 0.67], ["O", 0.2034, 0.1013, 0.8108], ["Zr", 0.6767, 0.4033, 0.6042], ["Zr", 0.4536, 0.4687, 0.774], ["O", 0.7902, 0.248, 0.4912], ["O", 0.6249, 0.6784, 0.5502], ["O", 0.6344, 0.8193, 0.712], ["Zr", 0.1793, 0.1651, 0.5254], ["O", 0.6183, 0.668, 0.458], ["O", 0.0696, 0.5871, 0.8813], ["O", 0.62, 0.0657, 0.9755], ["O", 0.9348, 0.0382, 0.7476], ["Ga", 0.1608, 0.5406, 0.833], ["Zr", 0.9195, 0.3369, 0.8115], ["Zr", 0.508, 0.9034, 0.7584], ["O", 0.4511, 0.9529, 0.4772], ["O", 0.807, 0.8558, 0.9742], ["Ga", 0.7776, 0.1083, 0.7556], ["O", 0.6535, 0.5804, 0.6281], ["Zr", 0.0395, 0.0158, 0.8031], ["Zr", 0.7266, 0.8919, 0.8371], ["O", 0.6891, 0.9976, 0.787], ["Zr", 0.2621, 0.2333, 0.9337], ["O", 0.2205, 0.8617, 0.601], ["O", 0.5779, 0.4136, 0.7332], ["O", 0.8963, 0.6907, 0.6345], ["O", 0.3487, 0.8522, 0.7236]]}, "structure_after_r2scan": {"lattice_angstrom": [[10.9, 0.0, 0.0], [0.0, 10.9, 0.0], [0.0, 0.0, 31.53]], "sites_fractional": [["Ga", 0.9981, 0.0438, 0.4347], ["Ga", 0.2502, 0.2207, 0.4308], ["Ga", 0.0327, 0.5116, 0.4359], ["Ga", 0.2338, 0.7412, 0.4432], ["Ga", 0.5166, 0.0022, 0.4243], ["Ga", 0.7167, 0.2372, 0.4358], ["Ga", 0.5084, 0.5426, 0.4357], ["Ga", 0.7588, 0.729, 0.4317], ["P", 0.1379, 0.3713, 0.3917], ["P", 0.3763, 0.1149, 0.3844], ["P", 0.1157, 0.8826, 0.3939], ["P", 0.3705, 0.6421, 0.3902], ["P", 0.6187, 0.389, 0.3946], ["P", 0.8639, 0.1419, 0.3893], ["P", 0.6427, 0.8699, 0.3882], ["P", 0.8881, 0.6134, 0.389], ["Ga", 0.0033, 0.2563, 0.3467], ["Ga", 0.2415, 0.9916, 0.3454], ["Ga", 0.0014, 0.7544, 0.3473], ["Ga", 0.2552, 0.5039, 0.3473], ["Ga", 0.5015, 0.256, 0.3469], ["Ga", 0.7552, 0.0039, 0.3451], ["Ga", 0.5022, 0.7532, 0.346], ["Ga", 0.7518, 0.4973, 0.347], ["P", 0.125, 0.125, 0.3025], ["P", 0.375, 0.375, 0.3025], ["P", 0.125, 0.625, 0.3025], ["P", 0.375, 0.875, 0.3025], ["P", 0.625, 0.125, 0.3025], ["P", 0.875, 0.375, 0.3025], ["P", 0.625, 0.625, 0.3025], ["P", 0.875, 0.875, 0.3025], ["Ga", 0.0, 0.0, 0.2593], ["Ga", 0.25, 0.25, 0.2593], ["Ga", 0.0, 0.5, 0.2593], ["Ga", 0.25, 0.75, 0.2593], ["Ga", 0.5, 0.0, 0.2593], ["Ga", 0.75, 0.25, 0.2593], ["Ga", 0.5, 0.5, 0.2593], ["Ga", 0.75, 0.75, 0.2593], ["P", 0.125, 0.375, 0.2161], ["P", 0.375, 0.125, 0.2161], ["P", 0.125, 0.875, 0.2161], ["P", 0.375, 0.625, 0.2161], ["P", 0.625, 0.375, 0.2161], ["P", 0.875, 0.125, 0.2161], ["P", 0.625, 0.875, 0.2161], ["P", 0.875, 0.625, 0.2161], ["Ga", 0.0, 0.25, 0.1729], ["Ga", 0.25, 0.0, 0.1729], ["Ga", 0.0, 0.75, 0.1729], ["Ga", 0.25, 0.5, 0.1729], ["Ga", 0.5, 0.25, 0.1729], ["Ga", 0.75, 0.0, 0.1729], ["Ga", 0.5, 0.75, 0.1729], ["Ga", 0.75, 0.5, 0.1729], ["P", 0.125, 0.125, 0.1296], ["P", 0.375, 0.375, 0.1296], ["P", 0.125, 0.625, 0.1296], ["P", 0.375, 0.875, 0.1296], ["P", 0.625, 0.125, 0.1296], ["P", 0.875, 0.375, 0.1296], ["P", 0.625, 0.625, 0.1296], ["P", 0.875, 0.875, 0.1296], ["Ga", 0.0004, 0.9937, 0.0848], ["Ga", 0.2518, 0.2514, 0.0887], ["Ga", 0.998, 0.5027, 0.0865], ["Ga", 0.2469, 0.7492, 0.0842], ["Ga", 0.4976, 0.0021, 0.0905], ["Ga", 0.7513, 0.2491, 0.0838], ["Ga", 0.5006, 0.4986, 0.0813], ["Ga", 0.7534, 0.7434, 0.0865], ["P", 0.1253, 0.3725, 0.0471], ["P", 0.3803, 0.1295, 0.0479], ["P", 0.1164, 0.8648, 0.0371], ["P", 0.3642, 0.6241, 0.0362], ["P", 0.6315, 0.3672, 0.033], ["P", 0.8739, 0.1142, 0.0404], ["P", 0.6151, 0.8703, 0.0511], ["P", 0.882, 0.6265, 0.0396], ["Ga", 0.0109, 0.2428, 0.0042], ["Ga", 0.2448, 0.0127, 0.008], ["Ga", 0.0124, 0.7221, 0.9848], ["Ga", 0.2242, 0.4944, 0.9963], ["Ga", 0.5271, 0.2, 0.9974], ["Ga", 0.7379, 0.9785, 0.0044], ["Ga", 0.465, 0.7931, 0.0049], ["Ga", 0.7922, 0.4767, 0.995], ["O", 0.1687, 0.5866, 0.462], ["Zr", 0.2183, 0.7386, 0.764], ["O", 0.871, 0.767, 0.472], ["O", 0.0811, 0.6763, 0.8062], ["Zr", 0.0057, 0.7635, 0.8684], ["O", 0.3562, 0.7332, 0.4913], ["O", 0.3685, 0.6979, 0.6521], ["O", 0.9019, 0.0199, 0.4847], ["O", 0.329, 0.2181, 0.4836], ["O", 0.8339, 0.5546, 0.8039], ["O", 0.946, 0.163, 0.8227], ["Zr", 0.9888, 0.9143, 0.7016], ["O", 0.3754, 0.3127, 0.7917], ["Zr", 0.6228, 0.9767, 0.6707], ["Zr", 0.236, 0.5766, 0.6822], ["O", 0.1034, 0.8829, 0.7557], ["Zr", 0.7254, 0.5498, 0.8546], ["Zr", 0.2632, 0.8661, 0.5375], ["O", 0.9933, 0.2055, 0.654], ["O", 0.7543, 0.337, 0.6531], ["O", 0.7548, 0.2614, 0.7774], ["Ga", 0.3157, 0.1656, 0.7759], ["Zr", 0.9327, 0.5826, 0.7501], ["Zr", 0.7501, 0.7079, 0.6802], ["O", 0.4159, 0.034, 0.7964], ["O", 0.9044, 0.897, 0.8316], ["O", 0.1425, 0.0051, 0.6732], ["O", 0.6311, 0.1084, 0.6252], ["O", 0.3426, 0.5881, 0.7396], ["O", 0.1193, 0.1417, 0.4599], ["O", 0.0269, 0.2549, 0.5432], ["O", 0.5927, 0.1304, 0.4545], ["O", 0.5196, 0.0309, 0.7179], ["O", 0.6549, 0.9276, 0.8942], ["Zr", 0.484, 0.9822, 0.93], ["Zr", 0.4581, 0.1276, 0.5977], ["O", 0.2543, 0.3946, 0.668], ["O", 0.4269, 0.489, 0.4822], ["O", 0.8357, 0.9634, 0.6663], ["O", 0.7349, 0.1546, 0.7007], ["O", 0.1311, 0.8951, 0.8512], ["Zr", 0.7507, 0.0841, 0.5285], ["O", 0.1092, 0.5946, 0.7284], ["O", 0.282, 0.2063, 0.6159], ["O", 0.8949, 0.7559, 0.7205], ["O", 0.1841, 0.6902, 0.5493], ["Zr", 0.1718, 0.2019, 0.6696], ["O", 0.4151, 0.8495, 0.8829], ["O", 0.2396, 0.3878, 0.5459], ["O", 0.5668, 0.5302, 0.8195], ["Zr", 0.9866, 0.4521, 0.9204], ["O", 0.9492, 0.456, 0.4811], ["O", 0.9416, 0.7585, 0.5607], ["Zr", 0.3033, 0.9636, 0.8447], ["Zr", 0.9766, 0.8638, 0.5081], ["O", 0.8043, 0.4973, 0.5652], ["Zr", 0.4577, 0.6905, 0.849], ["O", 0.0772, 0.4056, 0.8124], ["O", 0.2439, 0.1796, 0.7246], ["O", 0.327, 0.0702, 0.896], ["O", 0.0872, 0.5661, 0.9689], ["O", 0.4404, 0.826, 0.5613], ["O", 0.166, 0.5538, 0.6202], ["Zr", 0.7843, 0.6751, 0.5812], ["O", 0.776, 0.5506, 0.7113], ["O", 0.567, 0.1374, 0.5431], ["O", 0.3669, 0.922, 0.9781], ["Zr", 0.2897, 0.5515, 0.5149], ["O", 0.1453, 0.8386, 0.4833], ["O", 0.4914, 0.3239, 0.6033], ["O", 0.3019, 0.3838, 0.9618], ["Zr", 0.3108, 0.4041, 0.6028], ["Zr", 0.0875, 0.7133, 0.6053], ["Ga", 0.4578, 0.1148, 0.499], ["Zr", 0.7396, 0.3554, 0.7191], ["O", 0.6495, 0.8042, 0.6302], ["O", 0.4007, 0.5532, 0.5768], ["O", 0.6775, 0.9187, 0.5137], ["O", 0.5852, 0.7833, 0.8114], ["O", 0.4392, 0.1771, 0.9484], ["O", 0.1537, 0.1435, 0.9775], ["O", 0.9996, 0.7805, 0.9297], ["Zr", 0.8891, 0.3593, 0.5273], ["O", 0.5534, 0.8011, 0.9555], ["O", 0.1149, 0.9959, 0.5375], ["O", 0.7749, 0.2612, 0.5749], ["O", 0.5914, 0.6431, 0.8907], ["O", 0.9178, 0.3968, 0.745], ["O", 0.1039, 0.3239, 0.9108], ["Zr", 0.7174, 0.7504, 0.932], ["O", 0.8478, 0.4111, 0.8714], ["O", 0.7916, 0.5709, 0.9439], ["O", 0.3204, 0.5668, 0.8324], ["O", 0.435, 0.9771, 0.6388], ["Zr", 0.284, 0.8835, 0.662], ["O", 0.8454, 0.0379, 0.5784], ["Zr", 0.5464, 0.7961, 0.5051], ["O", 0.9115, 0.3597, 0.9738], ["Zr", 0.498, 0.6988, 0.6043], ["O", 0.8053, 0.7217, 0.8704], ["O", 0.3466, 0.8019, 0.805], ["O", 0.3404, 0.066, 0.5474], ["Zr", 0.8298, 0.1483, 0.6319], ["O", 0.131, 0.7589, 0.6703], ["O", 0.1958, 0.0966, 0.8117], ["Zr", 0.6691, 0.3948, 0.6035], ["Zr", 0.4484, 0.4634, 0.7741], ["O", 0.7817, 0.2499, 0.4903], ["O", 0.623, 0.6847, 0.5503], ["O", 0.6297, 0.8193, 0.7143], ["Zr", 0.1738, 0.1636, 0.5246], ["O", 0.6122, 0.6712, 0.4578], ["O", 0.0643, 0.5831, 0.8812], ["O", 0.6174, 0.0639, 0.9748], ["O", 0.9263, 0.0339, 0.7476], ["Ga", 0.1545, 0.536, 0.8332], ["Zr", 0.9117, 0.336, 0.8108], ["Zr", 0.499, 0.8977, 0.7588], ["O", 0.4442, 0.9534, 0.4764], ["O", 0.8038, 0.8521, 0.9738], ["Ga", 0.7692, 0.1034, 0.7554], ["O", 0.6488, 0.5745, 0.6261], ["Zr", 0.0315, 0.0129, 0.8033], ["Zr", 0.7196, 0.8887, 0.8371], ["O", 0.6809, 0.9948, 0.7875], ["Zr", 0.2584, 0.2314, 0.9332], ["O", 0.2091, 0.8593, 0.6013], ["O", 0.5708, 0.4088, 0.7323], ["O", 0.8892, 0.6852, 0.635], ["O", 0.3394, 0.8456, 0.7237]]}, "definitions": "The barrier for holes is the channel's valence edge less the insulator's, and that for electrons is the insulator's conduction edge less the channel's. By our own rule, the glass's valence edge passes over one filled level for every 20 anions, which in oxides usually puts it 0.2 to 0.7 eV under the highest, and with nitrogen can put it further. Its conduction edge passes over up to as many empty levels that are spread over fewer than ten atoms.", "run_times": ["r²SCAN and HSE06 on the channel's crystal in our DFT code (8 atoms): 15 s on 16 vCPUs (AMD EPYC).", "melt, quench and vibrations of the glass with PET-MAD, 6 runs (103 atoms): 2,707 to 3,228 s each on 4 vCPUs (AMD EPYC).", "r²SCAN relaxation of the glass in our DFT code, 6 runs (103 atoms): 132 to 308 s each on 16 vCPUs (AMD EPYC).", "levels of the glass in our DFT code, once with HSE06 and twice with dielectric-dependent PBE0, 6 runs (103 atoms): 269 to 403 s each on 16 vCPUs (AMD EPYC, Intel Xeon).", "melt and quench of the insulator on the channel with PET-MAD, 10 runs (218 atoms): 753 to 1,411 s each on 16 vCPUs (AMD EPYC, Intel Xeon).", "r²SCAN relaxation of the stack in our DFT code, 10 runs (218 atoms): 116 to 218 s each on 16 vCPUs (AMD EPYC)."]}